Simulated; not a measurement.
{"formula": "RbNa2Au3As2", "space_group": "R-3m", "property": "band gap", "method": {"name": "HSE06, without phonons or spin–orbit coupling, but for the values that name the coupling", "program": "dft", "known_error": "In our tests on 27 semiconductors to which it gave under 1 eV, HSE06 missed the measured gap by 0.2 eV on average."}, "notes": ["The change that spin–orbit coupling makes to the gap is from HSE06 made self-consistent with it.", "The gap with the coupling is the one to compare with measurement.", "In our tests on 16 gaps under 4 eV, HSE06 with the coupling was 0.2 eV narrower than measured on average, and it can be 1 eV narrower in an ionic crystal.", "Coordinates of k are in the reciprocal axes of the conventional cell.", "The remaining notes are on the crystal's structure and ground state.", "The ground state's two gaps alone don't show whether spin–orbit coupling has inverted the bands."], "structure": {"cell": {"a": 5.815, "c": 19.708}, "sites": [["Rb", "3a", 0, 0, 0], ["Na", "6c", 0, 0, 0.417], ["Au", "9d", 0.5, 0, 0.5], ["As", "6c", 0, 0, 0.2623]], "relaxed_in": "r²SCAN+rVV10", "starting_structure": "a calculated one, made by putting other elements into a structure from the Materials Project or the Crystallography Open Database and relaxing it with the learned potential PET-OMat"}, "values": {"band_gap_eV": 0.61, "gap_type": "indirect", "valence_top_at": "zone-boundary point k = (0, 0, 1.5)", "conduction_bottom_at": "zone-boundary point k = (0, 0.5, 1)", "least_direct_gap_eV": 0.65, "least_direct_gap_at": "zone-boundary point k = (0, 0, 1.5)", "band_gap_with_spin_orbit_eV": 0.36, "gap_type_with_spin_orbit": "direct, or nearly so", "least_direct_gap_with_spin_orbit_eV": 0.36}, "ground_state": {"method": "r²SCAN+rVV10", "program": "dft", "energy_above_hull_meV_per_atom": 0, "band_gap_eV": 0.41, "band_gap_with_spin_orbit_eV": 0.14, "magnetic_order": "none"}, "run_times": {"this_property": ["HSE06 single point with band energies (8 atoms, 108 k-points, bands at 2 k-points): 25 s on 16 vCPUs (AMD EPYC).", "HSE06+SOC single point with band energies, 3 runs (8 atoms, 108 k-points): from 85 s (bands at 1 k-point) to 2.2 min (bands at 3 k-points) on 32 vCPUs (AMD EPYC), summing to 5.6 min.", "Together these used 3.1 vCPU-hours."]}}